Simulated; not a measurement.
{"formula": "Li4MgCd3", "space_group": "P-4m2", "property": "orbital make-up of the electronic states", "method": {"name": "r²SCAN, with Löwdin's projections of the states", "program": "our DFT code", "known_error": "In our tests on 61 crystals, our DFT code and VASP agreed within 0.05 eV on a centre and 1 point on a share nine times in ten, but another choice of orbitals often changes a share by 10 to 60% of itself, and typically moves a centre by 0.1 eV, or by 0.3 for an early metal's d and 0.7 for a metal's p."}, "notes": ["Our DFT code projects the states on free atoms' orbitals, made orthogonal by Löwdin's method, and our own script averages over energy, so counts and shares are approximate.", "A shell's centre is the mean energy of the middle 80% of its filled states, over all its element's atoms, and its marks are the means around their 10% and 90% points. Its count includes its share of the bonds, so a formally empty shell has one too.", "In our tests against measurement (in arXiv:1505.05245 and arXiv:2007.11150), r²SCAN put the d states of Zn and Cd 1.6 to 3.2 eV too high.", "Energies are from the Fermi level, and states are counted down to −17 eV. A shell may have gaps between its marks, so its centre is a mean and needn't be a level. Weight in a distant band can pull a mark far out, and the centre too.", "Densities of states are of both spins, and are converged to about 5%, except beside narrow peaks and in dips. Those at the Fermi level are averaged over about 0.1 eV, so beside a steep edge they take in its tail."], "caution": "Some of these results are doubtful; see the notes after them.", "values": {"filled_shells": {"Cd 4d": {"electrons_per_atom": 10.0, "centre_eV": -9.02, "lower_mark_eV": -9.5, "upper_mark_eV": -8.6}}, "states_at_the_fermi_level_per_eV_per_atom": 0.34, "mean_states_per_eV_per_atom_in_ranges_from_the_fermi_level": {"−1.5 to 0 eV": 0.36, "−0.3 to 0 eV": 0.35, "0 to 0.3 eV": 0.32, "0 to 1.5 eV": 0.25}, "shares_at_the_fermi_level_percent": {"the rest": 100}, "states_at_the_fermi_level_per_eV_per_atom_of_its_element": {"Cd 4d": 0.004}}, "structure": {"cell": {"a": 4.743, "c": 6.717}, "sites": [["Li", "1a", 0, 0, 0], ["Li", "1c", 0.5, 0.5, 0.5], ["Li", "2g", 0, 0.5, 0.2626], ["Mg", "1b", 0.5, 0.5, 0], ["Cd", "1d", 0, 0, 0.5], ["Cd", "2g", 0, 0.5, 0.7485]], "relaxed_in": "r²SCAN", "starting_structure": "a guess, made by putting other elements into another crystal's structure, and relaxing or resizing it with learned potentials"}, "ground_state": {"method": "r²SCAN", "program": "our DFT code", "energy_above_hull_meV_per_atom": 2, "magnetic_order": "none"}, "notes_on_the_results": {"notes": ["Within 1.5 eV of the Fermi level the density of states, per eV and atom and averaged over about 0.1 eV, is highest (0.42) at −0.75 eV. It stays above half of that from −1.88 to +1.13 eV, which reaches beyond those 1.5 eV. Within 1.5 eV of the Fermi level it is lowest (0.17) at the upper end of that range.", "The rest of the states lies in shells that aren't named, such as most elements' outer s, or in no orbital, as between the atoms. At the Fermi level it is so large that the named shells are a poor description. Most metals' empty p shells aren't projected on, so their neighbours' counts and shares take in part of that weight.", "The remaining notes are on the crystal's structure and ground state.", "Learned potentials relaxed some other structures of this formula and put them higher, and DFT didn't calculate them, so one may still be lower."]}, "run_times": {"this_property": ["Our DFT code, r²SCAN single point with density of states (8 atoms, 384 k-points, 1,960-point k-mesh for the density of states): 25 s on 16 vCPUs (Intel Xeon)."]}}